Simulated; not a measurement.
{"material": "amorphous Al₇₆Hf₁₇Si₇ oxynitride with 8% N", "nominal_atomic_percent": {"Al": 29.71, "Hf": 6.65, "N": 4.87, "O": 56.03, "Si": 2.74}, "how_its_cells_were_made": "The learned potential PET-MAD-S 1.6 cooled 6 melts of about 101 atoms (starting temperature 3100 to 3800 K) at 69 to 83 K/ps, with its pressure corrected to DFT's, to 45% of their starting temperature, and then to 300 K in a few ps. VASP, in r²SCAN+rVV10 without spin, then relaxed each glass's atoms and volume at 0 K. Springs kept the hot anions from pairing. So fast a quench leaves more disorder than a real glass has, and the composition may really crystallise or unmix.", "cell": "Number 6 of 6. One cell's values scatter about the glass's.", "atoms_in_the_cell": {"Al": 29, "Hf": 6, "N": 5, "O": 54, "Si": 3}, "structure": {"method": "A learned potential's quench, last relaxed in r²SCAN+rVV10 by our DFT code.", "cubic_cell_side_angstrom": 10.05, "positions_angstrom": {"Al": [[5.12, 7.28, 7.27], [7.23, 9.43, 8.82], [2.23, 8.28, 8.35], [1.6, 9.07, 0.86], [9.24, 2.32, 9.65], [8.15, 4.81, 8.83], [0.9, 4.95, 8.12], [9.47, 7.98, 9.63], [7.62, 9.14, 5.76], [5.11, 4.18, 3.6], [5.21, 0.12, 4.11], [1.15, 5.96, 0.96], [4.85, 0.21, 7.55], [7.4, 1.89, 2.92], [3.26, 5.91, 8.95], [6.02, 6.4, 0.01], [6.07, 2.62, 5.73], [9.9, 9.97, 7.48], [2.17, 2.26, 6.8], [8.83, 4.36, 5.88], [9.96, 1.48, 5.19], [2.41, 1.58, 9.54], [1.57, 6.75, 5.85], [0.11, 1.75, 2.08], [2.92, 9.24, 6.04], [8.8, 6.78, 7.21], [3.54, 4.48, 6.19], [3.38, 4.16, 1.21], [2.81, 1.97, 3.7]], "Hf": [[0.91, 4.61, 3.83], [4.7, 1.0, 0.97], [7.2, 8.72, 2.23], [3.89, 7.13, 1.94], [8.17, 4.5, 2.02], [1.0, 8.88, 3.65]], "N": [[3.85, 8.62, 7.55], [8.4, 0.99, 8.52], [8.64, 2.63, 1.38], [8.78, 5.09, 4.12], [4.77, 5.89, 3.29]], "O": [[4.28, 5.65, 7.49], [5.61, 0.2, 9.37], [6.51, 0.61, 1.95], [0.16, 3.3, 5.26], [0.62, 0.05, 1.98], [7.78, 2.84, 6.33], [8.04, 8.77, 0.33], [5.8, 1.83, 7.29], [0.84, 1.91, 0.13], [0.47, 7.55, 0.94], [4.48, 5.44, 0.3], [2.39, 5.32, 5.13], [4.29, 0.24, 5.64], [0.04, 5.04, 1.92], [5.73, 7.18, 5.65], [2.47, 5.52, 2.07], [6.31, 7.23, 8.58], [1.27, 8.88, 6.82], [8.8, 8.46, 7.96], [9.65, 3.8, 8.66], [3.13, 1.27, 7.93], [8.4, 7.51, 5.61], [7.15, 6.9, 3.39], [1.38, 2.79, 2.88], [4.98, 8.42, 3.36], [9.03, 1.51, 3.61], [0.49, 6.87, 4.3], [7.18, 3.31, 8.95], [3.66, 2.64, 0.26], [0.85, 9.18, 9.22], [9.08, 0.05, 5.84], [2.26, 3.9, 7.43], [6.52, 9.42, 7.11], [2.41, 8.41, 2.34], [2.53, 8.01, 4.89], [1.52, 0.64, 4.52], [3.01, 2.72, 5.32], [5.16, 4.07, 5.4], [0.65, 1.47, 6.95], [7.44, 5.44, 0.38], [2.9, 7.44, 9.95], [3.87, 3.33, 2.73], [6.15, 1.69, 4.31], [3.96, 0.78, 2.93], [2.99, 0.14, 0.39], [7.81, 5.3, 7.14], [6.6, 3.58, 2.85], [5.74, 7.69, 1.14], [9.05, 8.23, 3.13], [6.91, 9.44, 4.21], [1.91, 4.94, 9.74], [0.11, 5.66, 6.54], [1.93, 6.56, 7.76], [9.44, 6.28, 8.93]], "Si": [[5.62, 7.05, 4.09], [8.78, 6.85, 4.12], [7.34, 2.16, 7.85]]}}, "density": {"method": "The volume that VASP's r²SCAN+rVV10 gave after the learned potential's quench.", "known_error": "It was 4% from the measured density (root mean square) in 45 oxide glasses and dense films.", "g_per_cm3": 4.7}, "thermal_conductivity": {"method": "Calculated by the harmonic theory of Allen and Feldman, in r²SCAN+rVV10 without spin, by our plane-wave PAW DFT code. That relaxed the cell's atoms again at its volume, to 0.003 eV/Å, and found its force constants by perturbation theory, at 500 eV and Γ. They were interpolated to 4×4×4 wavevectors, with the long-ranged forces of the Born charges. A mode's diffusivity sums its couplings to the others by the heat flux, and we gave that sum's delta function a Gaussian's standard deviation of 1.6 meV, which is four spacings of the lower half of the modes. The modes have Bose–Einstein statistics, and the structure is frozen at every temperature. Anharmonicity, the long free paths of sound waves, any electrons' heat and a film's interfaces are left out.", "known_error": "It usually reads low, and it failed its check on films. For about 55 bulk oxide glasses at room temperature, it gave a median 0.8 of the measured value, and 0.65 to 1.1 for eight in ten. About a quarter of those were measured as diffusivities, which we multiplied by our own heat capacities. For 19 oxide and nitride films the median was 0.8 too, but that range was 0.5 to 1.6, and it predicted the changes between one laboratory's films no better than assuming none. In–Zn and In–Ga–Zn oxides read 0.45 to 0.75, and no oxide of Hf or Zr could be checked. Other temperatures are nearly unchecked, and the cold values can be much lower still, as Si₃N₄'s was at 100 K.", "at_300_k_w_per_m_k": 1.17, "along_x_y_and_z_at_300_k_w_per_m_k": [1.21, 1.21, 1.1], "by_temperature_w_per_m_k": {"100 K": 0.429, "150 K": 0.686, "200 K": 0.895, "250 K": 1.05, "300 K": 1.17, "400 K": 1.33, "500 K": 1.42, "600 K": 1.47}}, "dielectric_response": {"method": "Perturbation theory in r²SCAN+rVV10 by our DFT code, on a shifted 2×2×2 mesh, with the ions' part from the harmonic modes at Γ. One soft mode can dominate that part in a cell.", "known_error": "These weren't themselves checked against measurements. In 356 oxide cells both constants were a median 2% above those of a method in VASP, whose static constant erred by about 25% against measured oxides. That one was 1.6 to 1.8 times too high for five of nine films with much La or Zr, and only 0.4 to 0.6 of the four highest measured constants, those of Nb₂O₅, SrTa₂O₆, LaLuO₃ and a bismuth borate.", "electronic_dielectric_constant": 3.35, "static_dielectric_constant": 11.6, "mean_born_charges_e": {"Al": 2.9, "Hf": 4.47, "N": -2.26, "O": -2.02, "Si": 3.18}}, "run_times": ["r²SCAN+rVV10 relaxation, perturbation theory with a field and Allen–Feldman sums in our DFT code (97 atoms): 415 s on 16 vCPUs (AMD EPYC)."]}